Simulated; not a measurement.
{"formula": "Cu3(TeO3)Cl3", "space_group": "P-1", "property": "electric field gradients and quadrupole couplings", "method": {"name": "r²SCAN+U (U = 3 eV on Cu)", "program": "dft", "known_error": "In our tests on 74 crystals, none a known magnet or with a U, 83 quadrupole couplings lay typically 10% from the measured ones, but small ones can be far off, and in four salts with nearly degenerate d orbitals Fe's Mössbauer splittings were mostly 1.6 to 3 times too large."}, "notes": ["The gradients are for atoms at rest. Vzz is the tensor's principal value of largest size. A coupling is the size of eQVzz/h, for the isotope's tabulated quadrupole moment Q (Stone, IAEA, INDC(NDS)-0833, 2021). A site's number counts its element's sites in the structure's order.", "Spin–orbit coupling is left out, which can move the gradients at and beside Te. In our tests it moved some heavy elements' by next to nothing, and Bi's in Bi₂Se₃ by over half.", "The gradients are those of the magnetic state, whose order, uneven filling of the orbitals or slight distortion can give a site a gradient or an asymmetry that the structure's symmetry forbids. Where it makes a site's atoms differ, the largest is given. An NQR line leaves out the hyperfine field of that order, which would split it.", "The remaining notes are on the crystal's structure and ground state.", "In our tests on ten oxides and oxychlorides of divalent Cu, the gap in r²SCAN with a U missed measured ones by 0.4 eV on average, and was from 1.0 too narrow to 0.4 too wide.", "r²SCAN+U can choose the wrong magnetic order, or give one to a crystal that really has none."], "caution": "Some of these results are doubtful; see the notes after them.", "structure": {"cell": {"a": 6.254, "b": 6.246, "c": 9.485, "alpha": 81.67, "beta": 74.48, "gamma": 79.97}, "sites": [["Cu", "2i", 0.0311, 0.3843, 0.3638], ["Cu", "2i", 0.1578, 0.3734, 0.9037], ["Cu", "2i", 0.3134, 0.9548, 0.6387], ["O", "2i", 0.0067, 0.905, 0.6641], ["O", "2i", 0.0726, 0.6609, 0.4187], ["O", "2i", 0.3811, 0.9699, 0.4209], ["Te", "2i", 0.2429, 0.8691, 0.2932], ["Cl", "2i", 0.211, 0.4638, 0.1195], ["Cl", "2i", 0.261, 1.0041, 0.8793], ["Cl", "2i", 0.3847, 0.5189, 0.6886]], "relaxed_in": "r²SCAN+U (U = 3 eV on Cu)", "starting_structure": "a calculated one from the Open Quantum Materials Database"}, "values": {"sites": {"Cu1": {"Vzz_1e21_V_per_m2": -13.6, "asymmetry": 0.17, "Vzz_axis": "at 90° to its shortest bond (to O)", "isotope": "63Cu", "quadrupole_coupling_size_MHz": 72.6, "highest_NQR_line_MHz": 36.5}, "Cu2": {"Vzz_1e21_V_per_m2": 2.96, "asymmetry": 0.2, "Vzz_axis": "at 80° to its shortest bond (to Cl)", "isotope": "63Cu", "quadrupole_coupling_size_MHz": 15.7, "highest_NQR_line_MHz": 7.91}, "Cu3": {"Vzz_1e21_V_per_m2": -14.6, "asymmetry": 0.18, "Vzz_axis": "at 89° to its shortest bond (to O)", "isotope": "63Cu", "quadrupole_coupling_size_MHz": 77.9, "highest_NQR_line_MHz": 39.2}, "O1": {"Vzz_1e21_V_per_m2": -12.0, "asymmetry": 0.67, "isotope": "17O", "quadrupole_coupling_size_MHz": 7.45, "highest_NQR_line_MHz": 2.08}, "O2": {"Vzz_1e21_V_per_m2": 10.4, "asymmetry": 0.91, "isotope": "17O", "quadrupole_coupling_size_MHz": 6.44, "highest_NQR_line_MHz": 1.73}, "O3": {"Vzz_1e21_V_per_m2": 10.5, "asymmetry": 0.89, "isotope": "17O", "quadrupole_coupling_size_MHz": 6.49, "highest_NQR_line_MHz": 1.75}, "Te": {"Vzz_1e21_V_per_m2": -44.4, "asymmetry": 0.04}, "Cl1": {"Vzz_1e21_V_per_m2": 10.1, "asymmetry": 0.67, "isotope": "35Cl", "quadrupole_coupling_size_MHz": 20.0, "highest_NQR_line_MHz": 10.7}, "Cl2": {"Vzz_1e21_V_per_m2": 10.4, "asymmetry": 0.75, "isotope": "35Cl", "quadrupole_coupling_size_MHz": 20.5, "highest_NQR_line_MHz": 11.2}, "Cl3": {"Vzz_1e21_V_per_m2": -6.57, "asymmetry": 0.3, "isotope": "35Cl", "quadrupole_coupling_size_MHz": 13.0, "highest_NQR_line_MHz": 6.59}}}, "ground_state": {"method": "r²SCAN+U", "program": "dft", "energy_above_hull_meV_per_atom": 0, "magnetic_order": "antiferromagnetic"}, "notes_on_the_results": {"notes": ["By Löwdin's projections, Cu1's d orbitals hold 9.31 electrons, and dxy + dx²−y² − (dxz + dyz)/2 − dz² is −0.61, with z along the axis of Vzz; Cu2's d orbitals hold 9.89 electrons, and dxy + dx²−y² − (dxz + dyz)/2 − dz² is +0.02, with z along the axis of Vzz; Cu3's d orbitals hold 9.30 electrons, and dxy + dx²−y² − (dxz + dyz)/2 − dz² is −0.63, with z along the axis of Vzz. These counts move charge from anions to cations, so they compare only between sites with like neighbours, and to about 0.03 electron. A positive imbalance makes Vzz more positive, but uneven p orbitals, which aren't counted, often outweigh it.", "Where the asymmetry is near 1, Vzz's sign and axis say little.", "The remaining notes are on the crystal's structure and ground state.", "The electrons with a U may settle in several states, and this is the lowest that a search found in this cell."]}, "run_times": {"this_property": ["r²SCAN+U single point with electric field gradients (40 atoms, 60 k-points, spin-polarised): 2.0 min on 16 vCPUs (Intel Xeon).", "r²SCAN+U single point (40 atoms, 60 k-points, spin-polarised): 2.7 min on 16 vCPUs (Intel Xeon).", "Together these used 75 vCPU-minutes."]}}